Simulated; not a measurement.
{"formula": "Pd8Ge2Se", "space_group": "C2/m", "property": "Bader charges", "method": {"name": "r²SCAN, with Bader's analysis of the density", "program": "our DFT code", "known_error": "In our tests on over 100 crystals, our DFT code's and VASP's mean charges of an element differed by 0.01 e in the median, and by about 0.3 e at most, in perchlorates, where our DFT code's match a calculation with all the electrons."}, "notes": ["Sites are numbered by element in the order of the structure's list, and are given only where an element's atoms differ by 0.05 e or more.", "A Bader charge is not an oxidation state: in a salt it's usually smaller, and in an alloy it also counts how the atoms share the space.", "Our own script averages the atoms' charges, and gives any maximum of the density on a bond between two like atoms of a non-metal or metalloid to those atoms.", "Electrons between the atoms, as in an electride, count as an atom's unless the density has a maximum there."], "structure": {"cell": {"a": 14.85, "b": 4.032, "c": 5.995, "beta": 108.54}, "sites": [["Pd", "4i", 0.0927, 0, 0.4594], ["Pd", "4i", 0.1702, 0, 0.9604], ["Pd", "4i", 0.2972, 0, 0.6914], ["Pd", "4i", 0.4697, 0, 0.2357], ["Ge", "4i", 0.3167, 0, 0.3059], ["Se", "2a", 0, 0, 0]], "relaxed_in": "r²SCAN", "starting_structure": "a calculated one from the Alexandria database"}, "values": {"mean_charges_e": {"Pd": -0.11, "Ge": 0.55, "Se": -0.18}, "charges_of_unlike_sites_e": {"Pd1": -0.11, "Pd2": -0.14, "Pd3": -0.15, "Pd4": -0.06}, "mean_basin_volumes_Å3": {"Pd": 16.1, "Ge": 12.1, "Se": 16.9}}, "ground_state": {"method": "r²SCAN", "program": "our DFT code", "energy_above_hull_meV_per_atom": 25, "magnetic_order": "none"}, "run_times": {"this_property": ["Our DFT code, r²SCAN single point with Bader charges (11 atoms, 560 k-points): 19 s on 16 vCPUs (AMD EPYC)."]}}